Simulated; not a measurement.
{"formula": "CaV2O4", "space_group": "P2_1/c", "property": "surface energy and band edges", "of": {"face": "(0 0 1)", "termination": "Ca, with O at 0.32 Å beneath it as cut"}, "method": {"name": "r²SCAN+U (U = 1 eV on V) on a slab", "program": "dft", "known_error": "Magnets with a gap are untested, and on ten faces of other crystals ionisation energies were on average 0.8 eV too low in r²SCAN and 0.4 eV off in HSE06, and up to 1.7 and 1.1 too low. No slab in those tests had a U."}, "notes": ["The slab was started in the crystal's magnetic order, and no other was tried at the face.", "The band edges are the crystal's own, and leave out the face's states in the gap.", "The moments are sizes, for each element's outermost atoms, however deep those lie. Each is within a sphere whose radius is about 0.4 of its atom's shortest bond, so a change in that bond at the face changes the value by that alone.", "The cut parts a slightly buckled plane of atoms, and a face that ends in the whole plane can have very different values.", "The cut breaks 18.6 Ca–O (2.36 to 2.55 Å) and 6.2 V–O (2.03 Å) bonds per nm², for the two new faces together.", "The slab is bare and stoichiometric. A learned potential (PET-OMat) chose its cut and starting positions, from which r²SCAN+U relaxed it, with its middle held. A reconstruction may have been missed.", "The remaining notes are on the crystal's structure and ground state.", "In our tests on oxides, the gap in r²SCAN with a U missed measured ones by 0.5 eV on average, and was about as often too wide as too narrow.", "r²SCAN+U can choose the wrong magnetic order, or give one to a crystal that really has none.", "With a U, an order of the d orbitals can distort a crystal far more than it really does."], "caution": "Some of these results are doubtful; see the notes after them.", "structure": {"cell": {"a": 3.021, "b": 10.671, "c": 9.198, "beta": 90.84}, "sites": [["Ca", "4e", 0.2404, 0.154, 0.244], ["V", "4e", 0.2499, 0.1118, 0.5664], ["V", "4e", 0.2563, 0.6048, 0.581], ["O", "4e", 0.2225, 0.2188, 0.9782], ["O", "4e", 0.2484, 0.5725, 0.0819], ["O", "4e", 0.2583, 0.5253, 0.3835], ["O", "4e", 0.271, 0.6632, 0.7907]], "relaxed_in": "r²SCAN+U (U = 1 eV on V)", "starting_structure": "a measured one from the Crystallography Open Database", "slab": {"atoms": 168, "thickness_A": 27.6, "surface_cell": {"a": 6.04, "b": 10.67, "gamma": 90.0}}}, "values": {"surface_energy_J_per_m2": 1.62, "ionisation_energy_eV": 2.85, "electron_affinity_eV": 1.57, "gap_at_face_eV": 0.76, "filled_surface_states_above_valence_top_eV": 0.32, "empty_surface_states_below_conduction_bottom_eV": 0.2, "tensile_surface_stress_averaged_over_directions_N_per_m": -1.0, "outer_atoms_move_out_from_slab_middle_A": {"Ca": -0.27}, "moment_within_spheres_of_topmost_atoms_μB": {"V": 1.46}, "their_moment_within_spheres_in_the_crystal_μB": {"V": 1.49}}, "ground_state": {"method": "r²SCAN+U", "program": "dft", "energy_above_hull_meV_per_atom": 0, "magnetic_order": "antiferromagnetic"}, "notes_on_the_results": {"notes": ["The slab's own levels were read only on its energy's coarse mesh, so its states may reach further into the gap.", "A calculation of the band edges in HSE06 failed.", "In the slab's middle, the orbitals that have a U started from the crystal's own filling. Near its faces they went on from a thinner slab's, which had started from that too. The free atoms were slightly shaken. Some or all of the outer V ions ended in another filling than the crystal's. The outer ions' other fillings weren't searched, and one may lie lower.", "The remaining notes are on the crystal's structure and ground state.", "The crystal's relaxation began in space group Pnma with 28 atoms in the primitive cell, and didn't keep that symmetry."]}, "run_times": {"this_property": ["The learned potential PET-OMat, first guess at the structure, which DFT may not use (56 atoms): 10 s on 4 vCPUs (AMD EPYC).", "The learned potential PET-OMat, screening and relaxations of candidate slabs, 6 runs: from 8 s (at most 96 atoms) to 5.1 min (at most 200 atoms, 6 faces) on 16 vCPUs, summing to 10 min.", "r²SCAN+U relaxation in a fixed cell, 5 runs (56 atoms, spin-polarised): from 9.7 min (6 k-points, cell with vacuum, 8 steps) to 52 min (80 k-points, 7 steps) on 16 vCPUs (AMD EPYC), summing to 2.2 h.", "r²SCAN+U relaxation in a fixed cell, 3 runs (spin-polarised, cell with vacuum): from 55 min (112 atoms, 12 k-points, 8 steps) to 6.3 h (168 atoms, 12 k-points, 9 steps) on 32 vCPUs, summing to 11 h.", "r²SCAN+U single point, 7 runs (spin-polarised): from 47 s (56 atoms, 36 k-points) to 13 min (112 atoms, 6 k-points, cell with vacuum) on 16 vCPUs (AMD EPYC), summing to 28 min.", "r²SCAN+U single point, 3 runs (spin-polarised, cell with vacuum): from 19 min (112 atoms, 20 k-points) to 68 min (168 atoms, 15 k-points) on 32 vCPUs, summing to 1.8 h.", "r²SCAN+U single point with band energies (112 atoms, 20 k-points, bands at 17 k-points, spin-polarised, cell with vacuum): 38 min on 32 vCPUs (Intel Xeon).", "r²SCAN+U single point with band energies (56 atoms, 12 k-points, bands at 1 k-point, spin-polarised): 38 s on 16 vCPUs (AMD EPYC).", "HSE06 single point with band energies (56 atoms, 12 k-points, bands at 3 k-points, spin-polarised): 11 min on 32 vCPUs (AMD EPYC).", "HSE06 single point, with its SCF unconverged (56 atoms, 6 k-points, spin-polarised, cell with vacuum): 10 min on 16 vCPUs (AMD EPYC).", "HSE06 single point, with its SCF unconverged, 2 runs (112 atoms, 6 k-points, spin-polarised, cell with vacuum): 44 to 49 min each on 32 vCPUs (AMD EPYC).", "HSE06 single point (56 atoms, 6 k-points, spin-polarised, cell with vacuum): 2.3 h on 16 vCPUs (Intel Xeon).", "r²SCAN+U relaxation in a fixed cell, with its SCF unconverged (112 atoms, 6 k-points, spin-polarised, cell with vacuum): 33 min on 16 vCPUs (AMD EPYC).", "r²SCAN+U single point with band energies, out of memory (168 atoms, 15 k-points, bands at 17 k-points, spin-polarised, cell with vacuum): 63 min on 32 vCPUs (Intel Xeon).", "r²SCAN+U single point, with its SCF unconverged, 4 runs (168 atoms, 8 k-points, spin-polarised, cell with vacuum): 52 min to 3.4 h each on 32 vCPUs (AMD EPYC), summing to 9.1 h.", "r²SCAN+U single point, out of memory, 2 runs (168 atoms, 8 k-points, spin-polarised, cell with vacuum): 26 to 27 s each on 32 vCPUs (AMD EPYC).", "Together these used 917 vCPU-hours.", "These runs were for 4 cuts of its faces together."]}}